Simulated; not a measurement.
{"material": "Fddd RuAl₂(001) on Pnma GeSe(100)", "family": "junctions of semiconductors and insulators", "design": {"substrate": "GeSe", "film": "RuAl2", "fit": 1}, "method": "One abrupt interface between two stoichiometric slabs in vacuum, at 0 K, with the film strained to the substrate. Indices are on the axes of each space group's standard setting. Each crystal was relaxed beforehand in r²SCAN+rVV10 in VASP. The learned potential PET-MAD ranked its faces and endings, and with D3 chose the arrangement, and but for magnetic metals and some other magnets set the film's thinning and inner displacements and each slab's far face, which DFT holds as they are. r²SCAN+rVV10 in our DFT code (PAW, 480 eV, dipole correction) relaxed up to 6 Å on each side of the interface, and the same atoms of each slab alone, for up to three pairs of endings. The values are those of the pair with the highest work of separation less the cost of its two cuts, which is the potential's less what the bare slabs gain in DFT. Band edges are those of the unstrained bulk crystals in HSE06, plus any spin–orbit shift from r²SCAN in VASP, lined up by the atoms' potentials in each slab's middle, and followed to the interface along any field there.", "check_against_measurements": {"summary": "The valence offsets were compared with published measurements on 103 pairs, whatever face was measured, and the conduction offsets on 40, many of them derived from measured gaps. They were 0.91 and 0.93 eV off (root mean square). Half of the valence offsets were within 0.38 eV, but 19 missed by over 1 eV, and the worst by 3.9 eV. Sorted afterwards, those with a face that is said to be made neutral by a partly filled plane, or with a warning of a field, did no better than predicting no change, and those with a gap of over 6 eV were about 1.2 eV off. The work and the dipole are unchecked. About a fifth of the library was added after this comparison: most of its magnets, ordered alloys and semimetals, every crystal of over 24 atoms, and those with Pr, Nd or a noble gas.", "properties": {"valence offset": {"bar": "missed, with a mean error in a change of 0.92 eV, against a bar of 0.35 and 1.76 for predicting no change", "least_change_taken_as_resolved": "0.95 eV"}, "conduction offset": {"bar": "missed, with a mean error in a change of 0.70 eV, against a bar of 0.35 and 1.42 for predicting no change", "least_change_taken_as_resolved": "0.95 eV"}}}, "warnings": ["Nothing tests how far the two crystals would react in time, or whether this interface could be grown. Other faces, endings or oxygen contents can give very different values."], "caution": "Some of these results are doubtful; see the notes after them.", "substrate": {"formula": "GeSe", "space_group": "Pnma", "lattice_lengths_A": [10.904, 3.785, 4.571], "face": "(100)", "cells_in_the_ending": 1, "outer_planes_before_relaxing": "GeSe, GeSe at 2.6 Å", "on_the_relaxed_bare_face": "each element's outermost atom lies at a depth of 0.0 Å for Ge and 0.2 Å for Se", "hse06_gap_eV": 1.33, "r2scan_rvv10_gap_without_spin_orbit_coupling_eV": 1.04, "spin_orbit_coupling_included": true, "bare_ionisation_energy_eV": 4.96, "bare_electron_affinity_eV": 3.63}, "film": {"formula": "RuAl2", "space_group": "Fddd", "lattice_lengths_A": [4.699, 7.963, 8.772], "face": "(001)", "cells_in_the_ending": 1, "outer_planes_before_relaxing": "RuAl₂, RuAl₂ at 2.2 Å", "on_the_relaxed_bare_face": "each element's outermost atom lies at a depth of 0.0 Å for Al and 0.2 Å for Ru", "note": "The lattice lengths are the unstrained crystal's, and the bare levels the strained film's.", "hse06_gap_eV": 0.59, "r2scan_rvv10_gap_without_spin_orbit_coupling_eV": 0.18, "spin_orbit_coupling_included": true, "bare_ionisation_energy_eV": 4.56, "bare_electron_affinity_eV": 3.96}, "fit": "2 cells of RuAl₂(001) on 2 of GeSe(100), with [100] along [001], in 34.6 Å² and 106 atoms; the film is strained by −2.7% and −4.9% in the plane and +1.8% along its normal", "values": {"valence_offset_eV": 0.88, "conduction_offset_eV": 0.14, "work_of_separation_J_per_m2": 1.19, "shortest_distance_across_A": 2.4, "interface_dipole_eV": 0.48, "alignment": "between types I and II, as the two conduction edges are nearly level"}, "standard_errors": {"valence_offset_eV": 0.2, "conduction_offset_eV": 0.2, "interface_dipole_eV": 0.2}, "definitions": {"valence_offset_eV": "The film's valence edge less the substrate's.", "conduction_offset_eV": "The film's conduction edge less the substrate's.", "work_of_separation_J_per_m2": "The energy to part the interface into two relaxed slabs, with the film still strained.", "shortest_distance_across_A": "The shortest distance between an atom of the substrate and one of the film.", "interface_dipole_eV": "How far joining raises the film's levels against the substrate's, from where a common vacuum level puts them.", "standard_errors": "Rough allowances for tied endings, a field in a slab, charge in r²SCAN's bands or a semimetal's gap on the k-mesh. They aren't statistical, and leave out the method's own error."}, "search": ["the learned potential PET-MAD, with D3's dispersion, relaxed 32 placings, and has a work of separation of 1.12 J/m² for this one", "GeSe ends, before relaxing and in one cell of its face, in GeSe, GeSe at 2.6 Å", "RuAl₂ ends, before relaxing and in one cell of its face, in RuAl₂, RuAl₂ at 2.2 Å"], "other_endings": [], "bonding": "shortest distance across 2.40 Å (Ru–Ge, the film's atom first); contacts within 1.17 times their covalent radii and 0.7 Å of both atoms' shortest: Ru–Ge 2.9 per nm² at 2.40 Å, Al–Ge 2.9 per nm² at 2.66 Å, Ru–Se 2.9 per nm² at 2.70 Å", "structure": {"cell_A": [[0.0, 4.571, 0.0], [-7.571, 0.0, 0.0], [0.0, 0.0, 64.0]], "symbols": "Ge Se Se Ge Ge Se Se Ge Ge Se Se Ge Ge Se Se Ge Ge Se Se Ge Ge Se Se Ge Ge Se Se Ge Ge Se Se Ge Ge Se Se Ge Ge Se Se Ge Ru Al Al Ru Al Al Ru Al Al Ru Al Al Ru Al Al Ru Al Al Ru Al Al Ru Al Al Ru Al Al Ru Al Al Ru Al Al Ru Al Al Ru Al Al Ru Al Al Ru Al Al Ru Al Al Ru Al Al Ru Al Al Ru Al Al Ru Al Al Ru Al Al Ru Al Al", "substrate_atoms": 40, "positions_from_the_learned_potential_A": [[-0.95, 2.82, 7.17], [-2.84, 4.54, 7.38], [-0.95, 2.26, 9.64], [-2.84, 0.55, 9.86], [-0.95, 4.04, 12.69], [-2.84, 2.34, 12.96], [-0.95, 0.05, 15.18], [-2.84, 1.75, 15.45], [-0.95, 2.82, 18.14], [-2.84, 4.52, 18.41], [-0.95, 2.23, 20.64], [-2.84, 0.53, 20.9], [-0.95, 4.04, 23.59], [-2.84, 2.34, 23.86], [-0.95, 0.05, 26.09], [-2.84, 1.75, 26.36], [-0.94, 2.86, 28.89], [-2.93, 4.47, 29.23], [-1.07, 2.17, 31.39], [-2.82, 0.42, 31.71], [-4.74, 2.82, 7.17], [-6.63, 4.54, 7.38], [-4.73, 2.26, 9.64], [-6.63, 0.55, 9.86], [-4.73, 4.04, 12.69], [-6.62, 2.34, 12.96], [-4.73, 0.05, 15.18], [-6.62, 1.75, 15.45], [-4.73, 2.82, 18.14], [-6.62, 4.52, 18.41], [-4.73, 2.23, 20.64], [-6.62, 0.53, 20.9], [-4.73, 4.04, 23.59], [-6.62, 2.34, 23.86], [-4.73, 0.05, 26.09], [-6.62, 1.75, 26.36], [-4.8, 2.76, 29.24], [-6.61, 4.45, 29.59], [-4.68, 2.09, 31.98], [-6.92, 0.47, 32.16], [-3.68, 0.01, 56.58], [-4.96, 2.27, 56.83], [-6.18, 0.03, 56.83], [-1.79, 3.43, 54.41], [-4.29, 3.43, 54.49], [-6.85, 3.45, 54.49], [-3.68, 2.29, 52.21], [-4.96, 0.01, 52.24], [-6.18, 2.3, 52.25], [-5.57, 3.44, 50.01], [-0.5, 3.44, 50.01], [-3.06, 3.44, 50.01], [-3.67, 0.01, 47.78], [-4.96, 2.3, 47.78], [-6.18, 0.01, 47.78], [-1.78, 3.44, 45.55], [-4.28, 3.44, 45.55], [-6.85, 3.44, 45.55], [-3.67, 2.29, 43.31], [-4.96, 0.01, 43.31], [-6.18, 2.3, 43.31], [-5.57, 3.44, 41.08], [-0.5, 3.44, 41.08], [-3.06, 3.44, 41.08], [-3.67, 0.01, 38.87], [-4.96, 2.3, 38.88], [-6.18, 0.01, 38.88], [-1.78, 3.43, 36.62], [-4.28, 3.41, 36.67], [-6.85, 3.46, 36.68], [-3.72, 2.29, 34.47], [-4.92, 0.02, 34.48], [-6.22, 2.29, 34.45], [-7.46, 2.29, 56.58], [-1.17, 4.55, 56.83], [-2.4, 2.32, 56.83], [-5.57, 1.15, 54.41], [-0.51, 1.14, 54.49], [-3.06, 1.16, 54.49], [-7.46, 0.01, 52.21], [-1.17, 2.29, 52.24], [-2.4, 0.02, 52.25], [-1.78, 1.15, 50.01], [-4.28, 1.15, 50.01], [-6.85, 1.15, 50.01], [-7.46, 2.29, 47.78], [-1.17, 0.01, 47.78], [-2.39, 2.3, 47.78], [-5.57, 1.15, 45.55], [-0.5, 1.15, 45.55], [-3.06, 1.15, 45.55], [-7.46, 0.01, 43.31], [-1.17, 2.3, 43.31], [-2.39, 0.01, 43.31], [-1.78, 1.15, 41.08], [-4.28, 1.15, 41.08], [-6.85, 1.15, 41.08], [-7.47, 2.29, 38.87], [-1.17, 0.01, 38.83], [-2.4, 2.29, 38.84], [-5.57, 1.15, 36.69], [-0.51, 1.19, 36.56], [-3.06, 1.12, 36.59], [-7.41, 0.0, 34.44], [-1.19, 2.32, 34.16], [-2.39, 4.55, 34.28]], "relaxed_positions_A": [[-0.95, 2.82, 7.17], [-2.84, 4.54, 7.38], [-0.95, 2.26, 9.64], [-2.84, 0.55, 9.86], [-0.95, 4.04, 12.69], [-2.84, 2.34, 12.96], [-0.95, 0.05, 15.18], [-2.84, 1.75, 15.45], [-0.95, 2.82, 18.14], [-2.84, 4.52, 18.41], [-0.95, 2.23, 20.64], [-2.84, 0.53, 20.9], [-0.95, 4.04, 23.59], [-2.84, 2.34, 23.86], [-0.95, 0.05, 26.09], [-2.84, 1.75, 26.36], [-0.94, 2.87, 28.89], [-2.91, 4.47, 29.19], [-1.09, 2.23, 31.36], [-2.83, 0.44, 31.72], [-4.74, 2.82, 7.17], [-6.63, 4.54, 7.38], [-4.73, 2.26, 9.64], [-6.63, 0.55, 9.86], [-4.73, 4.04, 12.69], [-6.62, 2.34, 12.96], [-4.73, 0.05, 15.18], [-6.62, 1.75, 15.45], [-4.73, 2.82, 18.14], [-6.62, 4.52, 18.41], [-4.73, 2.23, 20.64], [-6.62, 0.53, 20.9], [-4.73, 4.04, 23.59], [-6.62, 2.34, 23.86], [-4.73, 0.05, 26.09], [-6.62, 1.75, 26.36], [-4.8, 2.76, 29.23], [-6.61, 4.47, 29.59], [-4.69, 2.14, 31.94], [-6.98, 0.52, 32.14], [-3.68, 0.01, 56.64], [-4.96, 2.27, 56.89], [-6.19, 0.03, 56.89], [-1.79, 3.44, 54.46], [-4.3, 3.43, 54.55], [-6.85, 3.45, 54.55], [-3.68, 2.3, 52.27], [-4.96, 0.01, 52.3], [-6.18, 2.3, 52.3], [-5.57, 3.44, 50.07], [-0.5, 3.44, 50.07], [-3.07, 3.44, 50.07], [-3.67, 0.01, 47.84], [-4.96, 2.3, 47.84], [-6.18, 0.01, 47.84], [-1.78, 3.44, 45.61], [-4.29, 3.44, 45.6], [-6.85, 3.44, 45.61], [-3.67, 2.29, 43.37], [-4.96, 0.01, 43.37], [-6.18, 2.3, 43.37], [-5.57, 3.44, 41.14], [-0.5, 3.44, 41.14], [-3.07, 3.44, 41.14], [-3.67, 0.01, 38.9], [-4.96, 2.29, 38.92], [-6.18, 0.01, 38.93], [-1.78, 3.44, 36.63], [-4.28, 3.41, 36.71], [-6.85, 3.46, 36.72], [-3.71, 2.3, 34.45], [-4.92, 0.03, 34.51], [-6.21, 2.3, 34.49], [-7.46, 2.29, 56.64], [-1.17, 4.56, 56.89], [-2.4, 2.32, 56.89], [-5.57, 1.15, 54.46], [-0.51, 1.14, 54.55], [-3.07, 1.16, 54.55], [-7.46, 0.01, 52.27], [-1.17, 2.29, 52.3], [-2.4, 0.02, 52.3], [-1.78, 1.15, 50.07], [-4.29, 1.15, 50.07], [-6.85, 1.15, 50.07], [-7.46, 2.29, 47.84], [-1.17, 0.01, 47.84], [-2.39, 2.3, 47.84], [-5.57, 1.15, 45.61], [-0.5, 1.15, 45.6], [-3.07, 1.15, 45.61], [-7.46, 0.01, 43.37], [-1.17, 2.3, 43.37], [-2.39, 0.01, 43.37], [-1.78, 1.15, 41.14], [-4.29, 1.15, 41.14], [-6.85, 1.15, 41.14], [-7.47, 2.29, 38.91], [-1.17, 0.01, 38.88], [-2.4, 2.29, 38.88], [-5.58, 1.15, 36.71], [-0.51, 1.19, 36.62], [-3.06, 1.12, 36.62], [-7.41, 0.01, 34.45], [-1.18, 2.33, 34.24], [-2.37, 4.55, 34.3]], "largest_force_eV_per_A": 0.03}, "notes_on_the_results": {"warnings": ["The slab of RuAl₂ carries a field, by which its levels are put 0.19 eV lower at the interface than in its middle. The values are less sure for that.", "Alone, the slab of RuAl₂ has states deep in its gap, as a face that isn't fully reconstructed does. Its bare levels, the dipole and the work may therefore be far from a real surface's, and so may the line-up where the crystals hardly bond.", "In r²SCAN's narrower gaps the two crystals' bands overlap, so charge that passes between them may make the offsets too small.", "The calculated cell of GeSe differs in shape from its measured one by over 5%, so the fit and the strains may not be the real crystal's."]}, "run_times": ["structure search with the learned potential PET-MAD and D3 (106 atoms): 218 s on 16 vCPUs (AMD EPYC).", "r²SCAN+rVV10 potentials and edges of a bulk crystal in our DFT code, 2 runs (6 to 8 atoms): 6 to 7 s each on 16 vCPUs (AMD EPYC).", "HSE06 band edges of a bulk crystal in our DFT code, 2 runs (6 to 8 atoms): 10 to 12 s each on 16 vCPUs (AMD EPYC, Intel Xeon).", "r²SCAN+rVV10 relaxation of a slab in our DFT code, 3 runs (40 to 106 atoms): 73 to 372 s each on 16 vCPUs (Intel Xeon).", "r²SCAN+rVV10 single point of a slab in our DFT code, 3 runs (40 to 106 atoms): 50 to 480 s each on 16 vCPUs (Intel Xeon)."]}